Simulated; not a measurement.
{"formula": "Sc2S3", "space_group": "Fddd", "property": "barrier to an ion's migration", "of": {"ion": "Sc", "charge": 3, "mechanism": "interstitial", "path": "the easiest"}, "method": {"name": "HSE06 in a supercell, on paths from nudged elastic bands in the learned potential PET-MAD", "program": "The DFT code, with UPET 0.3.1 and ASE 3.30 for the paths", "known_error": "In our tests on 21 barriers of charged defects in insulators, nearly all of them vacancies, HSE06 missed the measured one by 0.16 eV on average and was too low in 17, where r²SCAN missed by 0.13 eV; none of those had a charge of over 2, for which supercells err more."}, "notes": ["The barrier is the least energy, above the lowest form of one isolated interstitial, at which the hops that were found join into an endless path. The energy to make the interstitial, its binding to other defects, and zero-point motion are left out.", "The potential's own values, the hops' lengths and the size corrections come from structures that the learned potential PET-MAD relaxed and DFT didn't. The potential was trained on r²SCAN, and has no notion of charge.", "Each energy has its own size correction, for the strain between the defect and its periodic copies, which the potential finds in a cell of 240 atoms. By a sum over point charges, the charge's interaction with its copies makes the barrier too high by about 2.8 eV divided by the static permittivity, which wasn't calculated.", "HSE06 samples the supercell's whole zone with one special k-point.", "The ions may move in turn, so at the saddle the one that moves farthest needn't be in the bottleneck.", "Fixed settings of the search for hops, unless a run says otherwise: BFGS relaxes the defect's forms to 0.015 eV/Å or for 150 steps, whichever comes first. A band starts with 5 to 9 images between its ends, and has springs of 1 eV/Å² and the improved tangent. FIRE moves it to 0.3 eV/Å or for 25 steps, and then, with its top image climbing and looser limits for the others, to 0.04 eV/Å or for 80 steps. A band that passes a resting place is split there. A top image that hasn't settled is then moved on its own, by BFGS. A hop is given up if its ends relax to other places, if over 0.12 eV/Å is left on its top image, or if an atom jumps over 2.2 Å between images. In a larger cell BFGS relaxes each form and saddle to 0.01 eV/Å or for 110 steps, with a saddle kept from moving along its band. Any band still running 120 minutes into the search is stopped, and so is any relaxation at 180 minutes.", "Fixed settings of DFT's correction of a hop: it takes up to 10 quasi-Newton steps, which start from the potential's force constants and move no atom over 0.2 Å. They end once the next is predicted to change the energy by under 0.02 eV, or 0.06 after the last that is allowed, and that change is added. A saddle whose first forces reach 0.15 eV/Å (rms) is also tested by a step off it, if any step is left. HSE06 takes its own such steps after the semilocal functional's, from that one's geometry and force constants wherever it has settled the cell.", "The remaining notes are on the crystal's structure and ground state.", "The gap in r²SCAN is typically 20 to 30% too narrow, by our tests."], "structure": {"origin_choice": 2, "cell": {"a": 7.414, "b": 10.418, "c": 22.121}, "sites": [["Sc", "16g", 0.125, 0.125, 0.0414], ["Sc", "16g", 0.125, 0.125, 0.3775], ["S", "16e", 0.3654, 0.125, 0.125], ["S", "32h", 0.1166, 0.3702, 0.2056]], "relaxed_in": "r²SCAN", "starting_structure": "a calculated one from the Materials Project"}, "values": {"barrier_eV": 2.09, "path_crosses_the_crystal": "along ⟨110⟩, or along a like direction in a separate row", "hops_calculated_in_DFT": [{"between": "two like interstitial sites", "atoms_move_by_Å": [3.66, 3.66], "saddle_above_the_lowest_form_eV": 2.09}, {"between": "two like interstitial sites", "atoms_move_by_Å": [3.72, 3.63], "saddle_above_the_lowest_form_eV": 2.2}], "neighbours_of_the_ion_that_moves_farthest": {"at_the_limiting_saddle": "6 S at 2.49 to 2.68 Å and 8 Sc at 3.70 to 3.86 Å", "nearest_other_atom_there": "S at 4.45 Å", "nearest_S_there_had_they_not_moved": "2.57 to 2.80 Å"}, "size_correction_in_the_barrier_eV": -0.22, "by_the_learned_potential_alone": {"barrier_eV": 2.1, "energies_along_the_limiting_hop_without_size_correction_eV": [0.0, 1.04, 2.0, 2.31, 1.5, 0.93, 1.45, 2.31, 2.01, 1.1, 0.0], "limiting_hop_bows_by_Å": 1.0}}, "ground_state": {"method": "r²SCAN", "program": "dft", "energy_above_hull_meV_per_atom": 0, "magnetic_order": "none"}, "notes_on_the_results": {"notes": ["The supercell has 60 atoms and repeats every 10.4 Å, with the crystal's lattice held. The interstitial is made by adding Sc³⁺, against a uniform background charge, so no polaron goes with it. A real interstitial may take a lower charge than that. The lattice is r²SCAN's, and HSE06's own could give another barrier. The potential has no notion of charge, so its own energies may be those of another charge.", "As the potential relaxes it, without DFT, the interstitial is at (0.13, 0.13, 0.54), with 6 S at 2.59 Å and 9 Sc at 3.74 to 3.79 Å.", "In the potential, and before any correction for the cell's size, the limiting hop has a resting place on the way, 1.38 eV below the saddle.", "For comparison, r²SCAN by the DFT code puts the limiting saddle 2.05 eV above the same form of the interstitial, with the same correction for the cell's size, where HSE06 has 2.09.", "On the interstitial and the saddle as r²SCAN had relaxed them, HSE06 found forces of 0.06 and 0.06 eV/Å (rms), so small that the gain from relaxing was only estimated.", "HSE06's barrier was sought only for the easiest path. In the semilocal functional, the easiest path takes 2.05 eV, and joining hops into one network in all three directions takes 2.17 eV, by a calculation that rests partly on structures which only the potential relaxed.", "In the supercell the potential has 2.31 eV for the saddle that limits its own easiest path, and on the same structures, with no atom moved, a second potential, PET-OMat, has 2.18 eV.", "The search follows a limited number of forms and hops, and can miss a lower path. Of 7 candidate hops, all were followed to a saddle, and 2 of those proved to be several hops in a row."]}, "run_times": {"this_property": ["HSE06 single point, 5 runs: from 16 s (20 atoms, 15 k-points) to 48 s (61 atoms, 1 k-point, charged cell) on 16 vCPUs, summing to 2.8 min.", "r²SCAN single point, 7 runs: from 10 s (20 atoms, 15 k-points) to 22 s (61 atoms, 1 k-point, charged cell) on 4 vCPUs (AMD EPYC), summing to 1.9 min.", "The learned potential PET-MAD, relaxations and nudged elastic bands for an interstitial's hops (61 atoms, at least 7 paths, minima and saddles relaxed again with 241 atoms): 16 min on 16 vCPUs (Intel Xeon).", "The learned potential PET-MAD, finite-difference Hessian to precondition DFT's steps, 3 runs (61 atoms): 39 to 59 s each on 4 vCPUs (AMD EPYC), summing to 2.5 min.", "Together these used 5.3 vCPU-hours."]}}